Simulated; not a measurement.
{"formula": "Cs2NaVBr6", "space_group": "Fm-3m", "property": "magnetocrystalline anisotropy and orbital moments", "method": {"name": "r²SCAN with spin–orbit coupling, by second variation with a local stand-in for r²SCAN's exchange–correlation kernel in the spins' response", "program": "dft", "known_error": "On insulators with first-row d³ or high-spin d⁵ ions in our tests, it missed the measured anisotropy by up to 0.35 meV per magnetic atom."}, "notes": ["These values belong to the calculated collinear order, which may well not be the real one, and another order would have others.", "The finest k-mesh has 1,000 points, with 175 empty bands and a smearing of 0.1 eV.", "By its cubic symmetry the crystal has no anisotropy of second order.", "The remaining notes are on the crystal's structure and ground state.", "In our tests on five chlorides and bromides, the gap in r²SCAN with a U was up to 1.5 eV too narrow.", "r²SCAN+U+rVV10 can choose the wrong magnetic order, or give one to a crystal that really has none."], "caution": "Some of these results are doubtful; see the notes after them.", "values": {"anisotropy_constant_MJ_per_m3": null}, "structure": {"cell": {"a": 10.828}, "sites": [["Cs", "8c", 0.25, 0.25, 0.25], ["Na", "4a", 0, 0, 0], ["V", "4b", 0.5, 0.5, 0.5], ["Br", "24e", 0.2644, 0, 0]], "relaxed_in": "r²SCAN+U+rVV10 (U = 1 eV on V)", "starting_structure": "a calculated one from the Open Quantum Materials Database"}, "ground_state": {"method": "r²SCAN+U+rVV10", "program": "dft", "energy_above_hull_meV_per_atom": 2, "magnetic_order": "ferromagnetic", "kind_of_order_is_decided_in_this_method": false}, "notes_on_the_results": {"notes": ["The cell in which it was calculated lacks the crystal's cubic symmetry, so the constant below is only that cell's error, and isn't given as a value.", "None of the figures below is given as a value, since r²SCAN loses the gap that the crystal has in its ground state.", "Spin–orbit coupling is added to the collinear state by second variation. In r²SCAN the spin moments within atomic spheres are V 1.89 μB. This calculation leaves out the U, so its moments and gap differ from the ground state's. The net spin moment gives μ₀M = 0.07 T.", "The spins come out lying in the plane at right angles to [111]. Along [111] they cost 0.0373 meV per magnetic atom more, so K = −0.0188 MJ/m³, to within about 0.0029 from the k-points and their smearing. The order has less symmetry than the crystal, and these directions are for one of its domains.", "Orbital moments within atomic spheres, in second variation, with the spins along [111] and then along [1 −1 0], and positive where parallel to the atom's spin: V −0.137 and −0.139; Br 0.005 and 0.005 μB.", "The remaining notes are on the crystal's structure and ground state.", "The magnetic order is undecided, since the lowest states are too close to rank with confidence. The spins lie 7.7 Å or more apart and hardly couple, so they would be paramagnetic at all but the lowest temperatures.", "The gap depends on the order: in r²SCAN+U+rVV10 and on the same k-points, another state, with opposed spins and no net moment, has a gap that is 0.13 eV wider."]}, "run_times": {"this_property": ["r²SCAN single point with force-theorem magnetic anisotropy (10 atoms, 3×3×3 k-mesh, spin-polarised): 52 s on 4 vCPUs (Intel Xeon).", "r²SCAN single point with force-theorem magnetic anisotropy, 2 runs (10 atoms, 5×5×5 k-mesh, spin-polarised): 40 s and 2.2 min (10×10×10 k-mesh for the non-self-consistent bands) on 16 vCPUs (Intel Xeon).", "pymatgen, Ewald sums of magnetic dipoles: 2 s on 4 vCPUs (AMD EPYC).", "Together these used 50 vCPU-minutes."]}}